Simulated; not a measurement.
{"formula": "Y3MgPt12", "space_group": "P4/mmm", "property": "orbital make-up of the electronic states", "method": {"name": "r²SCAN, with Löwdin's projections of the states", "program": "our DFT code", "known_error": "In our tests on 61 crystals, our DFT code and VASP agreed within 0.05 eV on a centre and 1 point on a share nine times in ten, but another choice of orbitals often changes a share by 10 to 60% of itself, and typically moves a centre by 0.1 eV, or by 0.3 for an early metal's d and 0.7 for a metal's p."}, "notes": ["Our DFT code projects the states on free atoms' orbitals, made orthogonal by Löwdin's method, and our own script averages over energy, so counts and shares are approximate.", "A shell's centre is the mean energy of the middle 80% of its filled states, over all its element's atoms, and its marks are the means around their 10% and 90% points. Its count includes its share of the bonds, so a formally empty shell has one too.", "Energies are from the Fermi level, and states are counted down to −12 eV, or −17 for Y 4d. A shell may have gaps between its marks, so its centre is a mean and needn't be a level. Weight in a distant band can pull a mark far out, and the centre too.", "Densities of states are of both spins, and are converged to about 5%, except beside narrow peaks and in dips. Those at the Fermi level are averaged over about 0.1 eV, so beside a steep edge they take in its tail.", "The rest of the states lies in shells that aren't named, such as most elements' outer s, or in no orbital, as between the atoms. Most metals' empty p shells aren't projected on, so their neighbours' counts and shares take in part of that weight.", "The d shell of Y is wide enough to take in part of the neighbours' states, so its weight in the filled states and at the Fermi level can be too high.", "These states are calculated without spin–orbit coupling, which would split Pt 5d."], "structure": {"cell": {"a": 4.061, "c": 16.19}, "sites": [["Y", "1a", 0, 0, 0], ["Y", "2g", 0, 0, 0.2559], ["Mg", "1b", 0, 0, 0.5], ["Pt", "1c", 0.5, 0.5, 0], ["Pt", "1d", 0.5, 0.5, 0.5], ["Pt", "2h", 0.5, 0.5, 0.2557], ["Pt", "4i", 0, 0.5, 0.1279], ["Pt", "4i", 0, 0.5, 0.3841]], "relaxed_in": "r²SCAN", "starting_structure": "a calculated one from the Alexandria database"}, "values": {"filled_shells": {"Y 4d": {"electrons_per_atom": 2.2, "centre_eV": -3.38, "lower_mark_eV": -5.6, "upper_mark_eV": -0.6}, "Pt 5d": {"electrons_per_atom": 9.0, "centre_eV": -3.09, "lower_mark_eV": -5.1, "upper_mark_eV": -1.0}}, "states_at_the_fermi_level_per_eV_per_atom": 0.77, "mean_states_per_eV_per_atom_in_ranges_from_the_fermi_level": {"−1.5 to 0 eV": 0.85, "−0.3 to 0 eV": 0.85, "0 to 0.3 eV": 0.58, "0 to 1.5 eV": 0.21}, "shares_at_the_fermi_level_percent": {"Pt 5d": 79, "Y 4d": 7, "the rest": 14}, "states_at_the_fermi_level_per_eV_per_atom_of_its_element": {"Y 4d": 0.28, "Pt 5d": 0.82}}, "ground_state": {"method": "r²SCAN", "program": "our DFT code", "energy_above_hull_meV_per_atom": 7, "magnetic_order": "none"}, "notes_on_the_results": {"notes": ["Within 1.5 eV of the Fermi level the density of states, per eV and atom and averaged over about 0.1 eV, is highest (1.24) at the lower end of that range. Within 1.5 eV of the Fermi level it is lowest (0.044) at +1.10 eV."]}, "run_times": {"this_property": ["Our DFT code, r²SCAN single point with density of states (16 atoms, 243 k-points, 1,024-point k-mesh for the density of states): 34 s on 16 vCPUs (AMD EPYC)."]}}